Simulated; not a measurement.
{"formula": "CuZn2InS4", "space_group": "I-42m", "property": "Seebeck coefficient against doping and temperature", "of": {"carriers": "electrons"}, "method": {"name": "Boltzmann equation at a constant relaxation time, on r²SCAN's bands with spin–orbit coupling", "program": "The DFT code and BoltzTraP2 26.3.1"}, "notes": ["BoltzTraP2 interpolated the bands from 134 k-points that symmetry leaves distinct, and misses further points near the edges by about 1 meV.", "Each mass is that of one parabolic band with as many electrons and the same conductivity or Seebeck coefficient.", "The values without an axis are for grains of all orientations side by side.", "While one sign of carrier conducts, the coefficient depends on how the relaxation time changes with energy, and not on its length. The second set of values has scattering in proportion to the density of states, which in doped crystals missed measurements by more, nearly always falling short, and sometimes had the wrong sign.", "The highest power factor is sought among the dopings of 10¹⁷ to 10²¹ per cm³ that give the coefficient the carriers' own sign, and leave the Fermi level within 0.5 eV of the gap.", "Doping only moves the Fermi level in the static crystal's bands, which is crude at 10²¹ per cm³. Phonon drag and polarons are left out, and whether the crystal can be so doped or so heated isn't calculated.", "The remaining notes are on the crystal's structure and ground state.", "r²SCAN puts Cu's and Ag's filled d levels too high, so such a compound's gap is typically 0.6 to 1.1 eV too narrow, and can close."], "caution": "Some of these results are doubtful; see the notes after them.", "values": {"net_doping_per_cm3": [1e+18, 1e+19, 1e+20, 1e+21], "seebeck_coefficient_microvolt_per_K": {"300 K": [-267, -104, -29, null], "600 K": [-359, -176, -57, null], "900 K": [-417, -227, -85, null]}, "seebeck_coefficient_with_scattering_by_density_of_states_microvolt_per_K": {"300 K": [-215, -64, -7, null], "600 K": [-301, -122, -16, null], "900 K": [-353, -165, -30, null]}, "seebeck_coefficient_by_axis_microvolt_per_K": {"a": {"300 K": [-267, -103, -29, null], "600 K": [-359, -176, -57, null], "900 K": [-417, -227, -86, null]}, "c": {"300 K": [-267, -104, -29, null], "600 K": [-360, -176, -57, null], "900 K": [-416, -227, -84, null]}}, "conductivity_over_relaxation_time_1e18_per_ohm_m_s": {"300 K": [0.16, 1.5, 10, null], "600 K": [0.14, 1.4, 10, null], "900 K": [0.13, 1.2, 9.7, null]}, "conductivity_over_relaxation_time_by_axis_1e18_per_ohm_m_s": {"a": {"300 K": [0.16, 1.5, 11, null], "600 K": [0.15, 1.4, 10, null], "900 K": [0.13, 1.3, 10, null]}, "c": {"300 K": [0.15, 1.4, 9.7, null], "600 K": [0.13, 1.3, 9.5, null], "900 K": [0.12, 1.2, 9.1, null]}}, "undoped_seebeck_coefficient_microvolt_per_K": {"900 K": -496}, "undoped_seebeck_coefficient_with_scattering_by_density_of_states_microvolt_per_K": {"900 K": -618}, "undoped_seebeck_coefficient_by_axis_microvolt_per_K": {"a": {"900 K": -495}, "c": {"900 K": -498}}, "undoped_conductivity_over_relaxation_time_1e18_per_ohm_m_s": {"900 K": 0.0065}, "undoped_conductivity_over_relaxation_time_by_axis_1e18_per_ohm_m_s": {"a": {"900 K": 0.0067}, "c": {"900 K": 0.0061}}, "undoped_carriers_of_each_sign_per_cm3": {"900 K": 4.4e+16}, "fermi_level_above_the_conduction_band_bottom_eV": {"300 K": [-0.01, 0.09, 0.36, null], "600 K": [-0.08, 0.06, 0.35, null], "900 K": [-0.18, 0.02, 0.34, null]}, "conductivity_mass_in_electron_masses": {"300 K": [0.18, 0.19, 0.27, null], "600 K": [0.2, 0.21, 0.28, null], "900 K": [0.22, 0.23, 0.29, null]}, "seebeck_mass_in_electron_masses": {"300 K": [0.17, 0.17, 0.21, null], "600 K": [0.18, 0.18, 0.21, null], "900 K": [0.18, 0.19, 0.21, null]}, "highest_power_factor_over_relaxation_time_1e10_W_per_m_K2_s": {"300 K": 1.6, "600 K": 4.4, "900 K": 7.8}, "doping_at_that_power_factor_per_cm3": {"300 K": 6e+18, "600 K": 2e+19, "900 K": 4e+19}, "seebeck_coefficient_at_that_power_factor_microvolt_per_K": {"300 K": -133, "600 K": -137, "900 K": -139}, "gap_of_these_bands_eV": 1.17}, "structure": {"cell": {"a": 5.454, "c": 10.958}, "sites": [["Cu", "2a", 0, 0, 0], ["Zn", "4d", 0, 0.5, 0.25], ["In", "2b", 0, 0, 0.5], ["S", "8i", 0.2362, 0.2362, 0.1286]], "relaxed_in": "r²SCAN", "starting_structure": "a calculated one from the Materials Project"}, "ground_state": {"method": "r²SCAN", "program": "dft", "energy_above_hull_meV_per_atom": 5, "magnetic_order": "none"}, "notes_on_the_results": {"notes": ["The bands have a gap of 1.17 eV, against a gap of 1.19 eV without spin–orbit coupling.", "Within 0.3 eV of their bottom, the conduction bands have minima at Γ (one valley).", "The undoped values hang on the gap, and the coefficient above all on the assumption that electrons and holes have the same relaxation time. At 900 K they hold only for a perfect crystal, since a real one's defects can outnumber so few carriers. At 300 and 600 K the gap is too wide for the sums to give them.", "A null Seebeck coefficient at one doping is where the Fermi level would lie over 0.5 eV beyond the gap, which wasn't calculated."], "on_the_method": {"known_error": "In our only tests with gaps over 1 eV in r²SCAN, on three oxides and TiCoSb, whose gaps reach 2.2 eV, it fell short of all 14 measured coefficients, typically by a third."}}, "run_times": {"this_property": ["r²SCAN+SOC single point with band energies, 3 runs (8 atoms, 75 k-points): from 11 s (bands at 30 k-points) to 20 s (bands at 85 k-points) on 16 vCPUs (AMD EPYC), summing to 49 s.", "r²SCAN+SOC single point with band energies (8 atoms, 75 k-points, bands at 3 k-points): 23 s on 4 vCPUs (AMD EPYC).", "BoltzTraP2, band interpolation and Boltzmann transport (8 atoms, 12 bands, 134 irreducible k-points): 10 s on 4 vCPUs (AMD EPYC).", "BoltzTraP2, band interpolation and search for valleys (8 atoms, 12 bands, 134 irreducible k-points): 10 s on 4 vCPUs (AMD EPYC).", "Together these used 16 vCPU-minutes."]}}